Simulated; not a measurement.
{"formula": "Ba5(O2)(PO4)3", "space_group": "P6_3/m", "property": "refractive index and optical absorption", "method": {"name": "r²SCAN by independent particles, moved to HSE06's gap, without excitons, local fields, phonons or spin–orbit coupling", "program": "dft", "known_error": "We have no test on magnets, and in our tests on 54 other crystals with direct gaps over 1.2 eV, it missed the refractive index measured below the gap by 3% on average."}, "notes": ["The onsets share the error of HSE06's gap. We have no test on such magnets, and in our tests on 44 magnetic insulators of 3d metals HSE06 missed the measured gap by 0.7 eV on average.", "The remaining notes are on the crystal's structure and ground state.", "Where the moments lie on non-metals, the gap in r²SCAN can be far narrower than a hybrid functional's.", "r²SCAN can choose the wrong magnetic order, or give one to a crystal that really has none."], "caution": "Some of these results are doubtful; see the notes after them.", "structure": {"cell": {"a": 10.199, "c": 7.75}, "sites": [["Ba", "4f", "1/3", "2/3", -0.0002], ["Ba", "6h", 0.0176, 0.2584, 0.25], ["P", "6h", 0.4038, 0.3697, 0.25], ["O", "4e", 0, 0, 0.085], ["O", "6h", 0.139, 0.66, 0.25], ["O", "6h", 0.5388, 0.1179, 0.25], ["O", "12i", 0.0827, 0.3503, 0.588]], "relaxed_in": "r²SCAN", "starting_structure": "a guess, made by putting other elements into another crystal's structure, and relaxing or resizing it with learned potentials"}, "values": {"refractive_index_at_long_wavelengths": 1.68, "electronic_permittivity": 2.81, "refractive_index_at_589_nm": 1.69, "refractive_index_at_589_nm_by_polarisation": {"across c": 1.68, "along c": 1.73}, "birefringence_at_long_wavelengths": 0.04, "birefringence_at_589_nm": 0.05, "abbe_number": null, "onset_of_direct_absorption_at_1_per_μm_eV": 2.97, "onset_above_band_gap_eV": 0.43, "onset_of_direct_absorption_at_10_per_μm_eV": 7.32, "direct_absorption_at_589_nm_per_μm": 0, "efficiency_of_an_ideal_solar_cell_0.5_μm_thick_by_direct_absorption_percent": 2.0}, "ground_state": {"method": "r²SCAN", "program": "dft", "energy_above_hull_meV_per_atom": 0, "magnetic_order": "antiferromagnetic"}, "notes_on_the_results": {"notes": ["Every transition is moved up by 1.72 eV, which makes the least direct gap 2.57 eV, as in HSE06. The band gap in HSE06 is 2.53 eV, and without phonons nothing is absorbed between the two.", "The transition across r²SCAN's least direct gap, at L, is forbidden or nearly so: its Kane energy 2|p|²/m is under 0.01 eV. No transition at that point up to 3.0 eV higher has a mean Kane energy of 1 eV.", "Direct absorption that is under 1 per μm, but can still matter in a thick piece, begins at the least direct gap of 2.57 eV.", "Some polarisation reaches 1 per μm at 2.95 eV, but from 3.10 to 3.70 eV none does, and only at 3.77 eV do they all. By axis, it is first reached at 3.72 eV across c and 2.95 eV along c. In between, the strongest absorption falls back to 0.00 per μm, at 3.24 eV.", "Up to 10 eV, the mean ε₂, smoothed by 0.1 eV, has peaks of 0.17 at 3.0 eV, 0.29 at 4.0 eV, 0.92 at 7.4 eV and 2.3 at 9.6 eV.", "The mean index rises by 0.0241 from 656 to 486 nm, for an Abbe number of 28.8, which doesn't count, since the crystal absorbs at or near those wavelengths.", "Sunlight (AM1.5G) offers 5.8 mA/cm² above the band gap of 2.53 eV, of which a film 500 nm thick on a mirror, with no reflection at its front, absorbs 1.0. With only the radiative loss of a perfect absorber with that gap, a film's efficiency would be 2.0%. That is as uncertain as the absorption near the edge.", "The shift exceeds the gap that it corrects, so the strength of the absorption near the edge is uncertain. Where that absorption is strong, the index is uncertain too, even at long wavelengths. In a magnet one shift for all transitions is crude, and those within an ion's own shell, which colour many such crystals, are missing. Its magnetic order, with its orbitals, has less symmetry than the given structure, and so adds to any difference between polarisations. Domains, or warmth, would average that part out.", "The order of its spins splits polarisations that the given structure makes alike, so the spread of the onsets is unsure, and the birefringence may owe something to that order.", "A weaker band lies below the main absorption, and the onset at 1 per μm may be either's.", "The remaining notes are on the crystal's structure and ground state.", "A distortion to a lower symmetry strains the crystal by up to 0.3% and shifts atoms by up to 0.06 Å, which is averaged out in the structure that is given."]}, "run_times": {"this_property": ["HSE06 single point with band energies (44 atoms, 12 k-points, bands at 6 k-points, spin-polarised): 2.3 min on 32 vCPUs (AMD EPYC).", "r²SCAN single point with independent-particle optics (44 atoms, 75 k-points, 342 bands, k·p interpolation between the k-points, spin-polarised): 5.4 min on 16 vCPUs (AMD EPYC).", "r²SCAN single point with independent-particle optics (44 atoms, 75 k-points, 1 k-point for the optics, 108 empty bands, spin-polarised): 4.8 min on 16 vCPUs (AMD EPYC).", "Together these used 3.9 vCPU-hours."]}}